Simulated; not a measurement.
{"formula": "BaMg2Ga2N4", "space_group": "Cm", "property": "piezoelectric response", "method": {"name": "r²SCAN, from the Berry phases and stresses of strained cells, the Born charges and the vibrations at Γ, at 0 K", "program": "dft", "known_error": "In our tests of r²SCAN on three crystals like wurtzite, d₃₃ was 2 to 20% from the measured one, and a soft crystal's coefficients, or those whose electrons' and atoms' parts largely cancel, can be much further off."}, "notes": ["The coefficients are the independent ones of one domain, in Voigt's notation, with x along a and y in the plane of a and b. e is for a held strain, and d for a free crystal. Both change sign in the inverted crystal.", "The remaining notes are on the crystal's structure and ground state.", "The gap in r²SCAN is typically 20 to 30% too narrow, by our tests."], "values": {"largest_longitudinal_e_C_per_m2": 0.36, "largest_longitudinal_d_pC_per_N": 2.0, "largest_shear_d_pC_per_N": 4.0, "size_of_hydrostatic_d_pC_per_N": 0.3, "largest_longitudinal_g_mV_m_per_N": 14.1, "largest_thickness_coupling_k2_percent": 0.4, "largest_shear_thickness_coupling_k2_percent": 0.9, "largest_clamped_film_e31f_C_per_m2": 0.55, "largest_harvesting_figure_GPa": 2.1, "e_C_per_m2": {"e11": -0.08, "e12": 0.31, "e13": -0.05, "e15": 0.07, "e24": -0.14, "e26": 0.24, "e31": 0.09, "e32": -0.37, "e33": 0.23, "e35": 0.0}, "d_pC_per_N": {"d11": -0.8, "d12": 1.6, "d13": -0.5, "d15": 0.7, "d24": -1.6, "d26": 2.7, "d31": 0.6, "d32": -2.2, "d33": 1.7, "d35": 0.2}, "elastic_constants_GPa": {"C11": 214, "C12": 79.7, "C13": 80.0, "C22": 256, "C23": 81.2, "C33": 213, "C44": 85.1, "C55": 92.7, "C66": 88.1, "C15": 7.7, "C25": 1.5, "C35": -10.2, "C46": -2.5}}, "structure": {"cell": {"a": 11.835, "b": 3.412, "c": 8.397, "beta": 134.81}, "sites": [["Ba", "2a", 0, 0, 0], ["Mg", "2a", 0.1766, 0, 0.5504], ["Mg", "2a", 0.636, 0, 0.8142], ["Ga", "2a", 0.3692, 0, 0.1799], ["Ga", "2a", 0.813, 0, 0.4547], ["N", "2a", 0.2498, 0, 0.8574], ["N", "2a", 0.3962, 0, 0.6272], ["N", "2a", 0.5958, 0, 0.3595], ["N", "2a", 0.7859, 0, 0.1969]], "relaxed_in": "r²SCAN", "starting_structure": "a calculated one, made by putting other elements into a structure from the Materials Project or the Crystallography Open Database and relaxing it with the learned potential PET-OMat"}, "ground_state": {"method": "r²SCAN", "program": "dft", "energy_above_hull_meV_per_atom": 0, "magnetic_order": "none"}, "notes_on_the_results": {"notes": ["The longitudinal e is largest in size along (x, y, z) = (−0.42, 0.85, 0.32), at −0.36 C/m². Of that, −0.32 comes from the electrons with the atoms held, and −0.04 from the atoms' shifts.", "A plate's most nearly longitudinal thickness vibration has a coupling k² of up to 0.4%, with the plate's normal along (x, y, z) = (−0.43, 0.84, 0.32). Along it, the static permittivity with the cell held is 15.8, and the stiffness against stretching is 255 GPa. A shear thickness vibration's k² is up to 0.9%, with the normal along (x, y, z) = (−0.56, 0.51, 0.65). Its motion is along (x, y, z) = (0.26, 0.84, −0.47), with an e of 0.33 C/m² in size and a stiffness at zero field of 86.4 GPa. The static permittivity along that normal is 16.1.", "In a film that its substrate holds in the plane, the transverse coefficient e₃₁,f, which is the charge on its faces for a stretch in the plane, is up to 0.55 C/m² in size, with the film's normal along (x, y, z) = (−0.58, 0.00, 0.82). With that normal, e₃₁,f is −0.55 C/m² for a stretch along (x, y, z) = (0.00, 1.00, 0.00), against +0.07 for one across that. Of the −0.55, −0.39 comes from the electrons with the atoms held, and −0.16 from the atoms' shifts, to which the vibration at 460 cm⁻¹ (56% N and 43% Mg, by kinetic energy) gives −0.15. The harvesting figure e₃₁,f²/ε is up to 2.1 GPa, with the normal along (x, y, z) = (−0.57, 0.00, 0.82), where the film's relative permittivity is 16.3.", "In size, the largest longitudinal d is 2.0 pC/N, along (x, y, z) = (−0.41, 0.86, 0.32). The largest voltage coefficient g of a plate with electrodes on its faces, which is d over the free crystal's permittivity, both along its normal, is 14.1 mV m/N, along (x, y, z) = (−0.40, 0.86, 0.32). The largest shear coefficient of any cut is 4.0 pC/N in size, with the field along (x, y, z) = (−0.45, 0.52, 0.72), and the shear in a plane that contains the field. The hydrostatic coefficient, which is the polarisation that an equal pressure on all sides gives, is 0.3 pC/N in size."]}, "run_times": {"this_property": ["r²SCAN DFPT Γ-point phonons, permittivity and Born charges with their ground state (9 atoms, 144 k-points, further k-points of its own for the field's response): 33 s on 16 vCPUs (AMD EPYC).", "r²SCAN single point with Berry-phase polarisation, 5 runs (9 atoms, 8×8×8 k-mesh): 28 to 34 s each on 4 vCPUs (AMD EPYC), summing to 2.5 min.", "r²SCAN single point with Berry-phase polarisation, 4 runs (9 atoms, 8×8×8 k-mesh): 12 to 15 s each on 16 vCPUs (AMD EPYC), summing to 54 s.", "Together these used 33 vCPU-minutes."]}}